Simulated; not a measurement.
{"material": "amorphous SiO₂/largely crystalline HfO₂ with an oxide layer of 75% Al and 25% Nb", "family": "dipole layers between amorphous silica and largely crystalline hafnia", "design": {"dopant": "Nb", "codopant": "Al", "share": 75}, "added_cations_1e14_per_cm2": {"Al": 5.44, "Nb": 1.81}, "method": "Learned potentials made this structure. NEP89 quenched the two films, and PET-MAD relaxed them, and then, with every mass set to 25 u, melted the middle of the stack at 5000 K, held it at 3200 K for 4.5 ps, cooled it to 1400 K in 9 ps and then to 100 K, and relaxed it. r²SCAN at 500 eV (PAW, Γ point, dipole correction) then relaxed it for up to 12 steps, towards 0.12 eV/Å. Atoms tagged 0 stayed where the potentials put them, and those tagged 2 moved as one body. The undoped stacks' and crystalline oxides' values were calculated beforehand in the DFT code, with the same PAW files. A threshold shift is the vacuum step of a blank, which is the same stack with a layer of HfO₂, less this stack's.", "check_against_measurements": "This method missed its check: for six elements, differences between mean shifts were 0.32 V off, where 0.25 was allowed and predicting no change gives 0.44. That supports a large change's direction, and not its size. The other quantities are unchecked. Measured with Al alone, in other stacks: +40 mV for each 10¹⁴/cm² (Suarez-Segovia et al., IEEE Electron Device Letters), and +0.12 V for 0.56 nm of its oxide (Zheng et al., IEEE Transactions on Electron Devices, 2022). No measured shift was compared for Nb.", "limits": "There is no silicon channel, gate metal or fixed charge, and the layer was put at the interface by hand. The potentials have no explicit long-range electrostatics. PET-MAD's energies favour large dipoles more than r²SCAN's do, so it probably exaggerates differences between layers. The slab's free faces can set its gap. The melt's height is fixed by an assumed volume for each oxide, which the added thickness mostly repeats.", "note": "This is one small glass. Its step scatters from glass to glass by 0.6 to 1.2 V, depending on the layer, so only the mean of many is a prediction. A state's shares are as the DFT code divides it among the atoms, and another division would give other shares.", "zero_of_the_shifts": "The blank only adds HfO₂ to HfO₂, which should shift nothing, yet its vacuum step lies 0.26 ± 0.05 V from that of the stack with no layer, for an unknown cause. So the zero of these shifts is unsure by about that much, and those from the blank were mostly more negative than the measured ones.", "threshold_shift_of_all_cells_V": {"mean": 0.291, "standard_error": 0.074, "cells": 128, "mean_from_the_stack_with_no_layer": 0.556}, "r2SCAN": {"vacuum_step_hafnia_less_silica_eV": 0.603, "slab_gap_eV": 2.831, "highest_filled_state_shares": {"Si": 0.0, "O": 0.95, "Hf": 0.04, "Al": 0.01, "Nb": 0.0}, "lowest_empty_state_shares": {"Si": 0.01, "O": 0.35, "Hf": 0.03, "Al": 0.01, "Nb": 0.61}, "threshold_shift_V": -2.219, "largest_force_left_eV_per_angstrom": 0.09, "dopants": {"Al": {"effective_coordination_number": 4.03, "oxygen_bond_angstrom": 1.778, "share_of_its_oxygens_on_Si": 0.45, "share_of_its_oxygens_on_Hf": 0.59}, "Nb": {"effective_coordination_number": 4.37, "oxygen_bond_angstrom": 1.887, "share_of_its_oxygens_on_Si": 0.11, "share_of_its_oxygens_on_Hf": 0.89}}, "Si_O_Si_bridges": 40, "oxygens_on_one_Si": 15, "O_O_bonds": 0}, "structure_from_the_learned_potentials": {"cell_angstrom": [10.5, 10.5, 29.0], "elements": "Si O Si O O O O O O Si O O O O Si Si O Si O Si O O O O Si O Si Si O O Si O O Si Si Si O O O Si O Si O O O Si Si Si Si O O O O O O O O O O O Si Si O O Si O O Si O O O O Hf O O O O O O O O O O O Hf Hf Hf O Hf O O O O O Hf Hf O O Hf O Hf O O O Hf O O O O Hf Hf O O Hf O O O O Hf Hf O O Hf Hf O O Hf O O Hf O O O Hf Hf O O O Hf O Hf O Hf O Al O O O Al Nb Al O O Al O O O O Al O O O O Al Nb O", "tags": "1110101011001010111000011000011000001001101011011110011011100010000111001111212221121112122211122121222212112221222121112112111221111221122122221111111111111111111111", "positions_angstrom": [[6.315, 9.873, 11.122], [10.491, 1.067, 10.526], [1.395, 8.491, 10.739], [9.895, 1.526, 6.283], [5.971, 3.233, 12.775], [2.95, 8.216, 5.56], [1.775, 10.013, 14.943], [3.954, 6.67, 8.985], [0.909, 2.391, 12.634], [10.029, 1.81, 11.956], [7.539, 0.433, 5.514], [5.524, 9.154, 5.485], [1.705, 7.205, 11.737], [8.316, 4.594, 7.926], [8.844, 1.338, 14.605], [4.426, 3.384, 8.808], [3.57, 2.309, 12.496], [7.193, 4.554, 9.009], [2.127, 2.526, 10.339], [0.412, 2.685, 6.825], [1.203, 8.597, 7.472], [1.874, 0.763, 8.45], [1.94, 2.366, 6.409], [7.528, 5.006, 10.426], [6.374, 4.662, 13.515], [10.326, 4.081, 6.261], [7.068, 9.426, 5.956], [8.041, 10.284, 8.555], [0.317, 2.795, 8.454], [5.289, 8.84, 10.284], [2.219, 2.964, 11.905], [9.375, 7.399, 7.506], [2.1, 6.208, 7.055], [9.219, 7.242, 5.888], [4.06, 9.236, 6.215], [2.875, 1.327, 7.26], [2.231, 4.597, 11.918], [3.12, 4.274, 8.48], [8.546, 5.795, 5.563], [3.298, 3.011, 17.033], [6.914, 9.181, 12.44], [1.636, 7.568, 6.282], [7.79, 5.188, 13.031], [5.764, 4.244, 8.455], [9.013, 2.944, 11.505], [5.047, 2.316, 11.8], [8.265, 1.59, 6.391], [4.128, 8.314, 9.26], [1.237, 5.685, 11.24], [4.825, 3.027, 10.339], [7.543, 10.175, 10.067], [0.289, 7.352, 5.356], [3.415, 0.221, 6.216], [10.213, 5.482, 11.539], [2.716, 8.818, 9.893], [9.588, 9.929, 8.219], [5.225, 5.786, 13.183], [5.612, 0.814, 11.505], [9.407, 0.849, 13.122], [7.849, 1.303, 7.97], [10.303, 8.498, 8.269], [2.657, 5.803, 8.529], [1.482, 5.838, 9.626], [7.112, 9.356, 7.588], [8.732, 4.411, 6.382], [4.313, 8.902, 7.766], [8.168, 8.371, 5.354], [1.025, 1.736, 9.467], [1.152, 9.566, 11.93], [0.094, 8.218, 9.833], [4.19, 2.051, 7.906], [7.878, 3.098, 5.889], [6.054, 9.857, 19.399], [9.893, 2.555, 18.75], [7.488, 3.005, 19.275], [9.562, 6.596, 18.532], [0.754, 4.236, 23.645], [3.945, 3.243, 20.134], [4.256, 4.237, 23.645], [0.755, 9.486, 23.645], [9.507, 1.827, 21.636], [4.173, 0.474, 19.898], [8.638, 2.922, 14.551], [7.756, 9.484, 23.645], [9.476, 8.301, 19.601], [4.765, 7.514, 13.928], [6.021, 6.891, 19.461], [4.257, 9.485, 23.645], [2.539, 4.843, 19.504], [6.006, 9.802, 21.825], [6.004, 1.829, 21.636], [9.507, 9.802, 21.825], [0.628, 5.007, 20.011], [4.474, 6.841, 15.774], [2.481, 6.154, 16.192], [2.505, 8.335, 23.216], [4.252, 7.045, 23.583], [2.303, 3.118, 18.397], [9.507, 3.085, 23.218], [6.406, 7.904, 17.746], [4.256, 5.67, 22.115], [7.758, 4.236, 23.646], [7.758, 7.043, 23.586], [4.257, 1.795, 23.592], [9.198, 4.328, 19.254], [2.505, 4.554, 21.827], [6.481, 8.067, 14.747], [9.315, 9.045, 14.775], [9.507, 4.549, 21.823], [6.006, 3.085, 23.219], [9.507, 8.334, 23.216], [2.5, 6.245, 18.131], [0.756, 7.043, 23.589], [4.257, 0.423, 22.12], [2.5, 7.081, 21.632], [4.445, 5.626, 20.005], [0.757, 1.794, 23.591], [0.652, 7.663, 16.434], [6.424, 6.575, 16.359], [10.483, 9.621, 16.257], [2.508, 1.832, 21.637], [7.437, 8.4, 19.957], [8.427, 1.333, 18.338], [2.506, 3.087, 23.22], [0.895, 8.451, 19.878], [4.539, 8.448, 19.552], [2.551, 9.376, 19.393], [6.007, 4.552, 21.827], [6.007, 7.078, 21.633], [5.659, 3.774, 19.227], [6.658, 0.087, 17.712], [3.294, 4.383, 16.201], [7.58, 5.528, 20.024], [7.757, 0.42, 22.118], [0.755, 5.672, 22.116], [2.706, 1.813, 16.195], [9.732, 0.97, 15.927], [7.756, 1.793, 23.587], [0.757, 0.422, 22.119], [8.39, 6.621, 15.697], [7.758, 5.669, 22.116], [9.509, 7.078, 21.634], [6.006, 8.335, 23.215], [2.507, 9.806, 21.828], [2.853, 1.834, 19.814], [7.414, 0.411, 14.735], [4.754, 0.068, 15.679], [4.793, 2.784, 17.68], [7.677, 9.211, 14.069], [9.879, 6.22, 16.644], [3.106, 0.159, 16.13], [5.965, 5.359, 17.949], [7.297, 2.17, 16.697], [6.26, 0.763, 16.148], [9.505, 9.71, 18.065], [0.694, 5.167, 15.896], [2.372, 9.721, 17.441], [7.721, 0.451, 20.013], [7.854, 3.639, 15.932], [1.552, 0.59, 19.785], [2.532, 7.257, 14.293], [8.772, 4.52, 17.209], [3.787, 9.11, 13.003], [8.731, 4.632, 11.727], [2.061, 8.883, 13.485], [6.51, 4.588, 15.183]]}, "structure_after_r2SCAN": {"cell_angstrom": [10.5, 10.5, 29.0], "elements": "Si O Si O O O O O O Si O O O O Si Si O Si O Si O O O O Si O Si Si O O Si O O Si Si Si O O O Si O Si O O O Si Si Si Si O O O O O O O O O O O Si Si O O Si O O Si O O O O Hf O O O O O O O O O O O Hf Hf Hf O Hf O O O O O Hf Hf O O Hf O Hf O O O Hf O O O O Hf Hf O O Hf O O O O Hf Hf O O Hf Hf O O Hf O O Hf O O O Hf Hf O O O Hf O Hf O Hf O Al O O O Al Nb Al O O Al O O O O Al O O O O Al Nb O", "tags": "1110101011001010111000011000011000001001101011011110011011100010000111001111212221121112122211122121222212112221222121112112111221111221122122221111111111111111111111", "positions_angstrom": [[6.309, 9.78, 11.102], [10.483, 1.003, 10.501], [1.358, 8.46, 10.731], [9.895, 1.526, 6.283], [6.004, 3.029, 12.719], [2.95, 8.216, 5.56], [1.601, 9.626, 14.958], [3.954, 6.67, 8.985], [0.871, 2.302, 12.63], [10.0, 1.672, 11.973], [7.539, 0.433, 5.514], [5.524, 9.154, 5.485], [1.601, 7.135, 11.707], [8.316, 4.594, 7.926], [8.717, 1.022, 14.564], [4.426, 3.384, 8.808], [3.543, 2.249, 12.467], [7.199, 4.52, 9.016], [2.093, 2.515, 10.339], [0.412, 2.685, 6.825], [1.203, 8.597, 7.472], [1.874, 0.763, 8.45], [1.94, 2.366, 6.409], [7.531, 4.89, 10.45], [6.327, 4.453, 13.486], [10.326, 4.081, 6.261], [7.068, 9.426, 5.956], [8.041, 10.284, 8.555], [0.317, 2.795, 8.454], [5.29, 8.778, 10.239], [2.177, 2.904, 11.919], [9.375, 7.399, 7.506], [2.1, 6.208, 7.055], [9.219, 7.242, 5.888], [4.06, 9.236, 6.215], [2.875, 1.327, 7.26], [2.182, 4.542, 11.919], [3.12, 4.274, 8.48], [8.546, 5.795, 5.563], [3.089, 2.61, 16.934], [6.922, 9.011, 12.35], [1.636, 7.568, 6.282], [7.752, 5.024, 13.066], [5.764, 4.244, 8.455], [8.974, 2.801, 11.525], [5.012, 2.195, 11.762], [8.265, 1.59, 6.391], [4.108, 8.3, 9.253], [1.181, 5.604, 11.211], [4.82, 2.951, 10.314], [7.531, 10.153, 10.055], [0.289, 7.352, 5.356], [3.415, 0.221, 6.216], [10.162, 5.355, 11.491], [2.687, 8.766, 9.886], [9.588, 9.929, 8.219], [5.144, 5.518, 13.087], [5.537, 0.682, 11.47], [9.388, 0.652, 13.085], [7.849, 1.303, 7.97], [10.303, 8.498, 8.269], [2.657, 5.803, 8.529], [1.467, 5.806, 9.608], [7.112, 9.356, 7.588], [8.732, 4.411, 6.382], [4.313, 8.902, 7.766], [8.168, 8.371, 5.354], [1.005, 1.716, 9.47], [1.118, 9.498, 11.929], [0.067, 8.18, 9.816], [4.19, 2.051, 7.906], [7.878, 3.098, 5.889], [5.849, 9.362, 19.259], [9.686, 2.121, 18.651], [7.275, 2.523, 19.204], [9.342, 6.186, 18.538], [0.532, 3.723, 23.558], [3.739, 2.747, 20.042], [4.033, 3.723, 23.558], [0.533, 8.972, 23.559], [9.285, 1.314, 21.549], [3.964, -0.014, 19.793], [8.473, 2.6, 14.534], [7.533, 8.971, 23.558], [9.265, 7.905, 19.598], [4.57, 7.176, 13.921], [5.779, 6.439, 19.423], [4.035, 8.971, 23.558], [2.318, 4.349, 19.421], [5.784, 9.289, 21.739], [5.782, 1.316, 21.549], [9.284, 9.288, 21.738], [0.415, 4.515, 19.927], [4.267, 6.449, 15.715], [2.235, 5.729, 16.104], [2.283, 7.821, 23.129], [4.03, 6.531, 23.496], [2.089, 2.666, 18.294], [9.284, 2.572, 23.131], [6.046, 7.597, 17.736], [4.034, 5.156, 22.028], [7.536, 3.722, 23.559], [7.536, 6.53, 23.499], [4.035, 1.282, 23.505], [8.987, 3.857, 19.212], [2.283, 4.041, 21.74], [6.295, 7.757, 14.651], [9.189, 8.7, 14.678], [9.284, 4.036, 21.736], [5.784, 2.571, 23.132], [9.284, 7.821, 23.13], [2.278, 5.749, 18.038], [0.534, 6.53, 23.502], [4.035, -0.091, 22.033], [2.278, 6.567, 21.545], [4.23, 5.126, 19.913], [0.534, 1.281, 23.504], [0.439, 7.285, 16.433], [6.201, 6.251, 16.365], [10.304, 9.236, 16.228], [2.285, 1.319, 21.55], [7.215, 7.897, 19.884], [8.212, 0.89, 18.27], [2.284, 2.573, 23.133], [0.686, 7.982, 19.829], [4.307, 7.965, 19.579], [2.367, 8.88, 19.366], [5.785, 4.039, 21.74], [5.784, 6.564, 21.547], [5.467, 3.355, 19.195], [6.479, -0.323, 17.6], [3.016, 3.948, 16.039], [7.307, 5.002, 19.944], [7.535, -0.094, 22.031], [0.533, 5.158, 22.029], [2.548, 1.362, 16.136], [9.553, 0.597, 15.9], [7.534, 1.28, 23.501], [0.535, -0.091, 22.032], [8.169, 6.386, 15.772], [7.536, 5.156, 22.029], [9.287, 6.564, 21.547], [5.784, 7.822, 23.128], [2.285, 9.293, 21.741], [2.652, 1.339, 19.725], [7.293, 0.076, 14.644], [4.606, -0.339, 15.581], [4.591, 2.482, 17.578], [7.547, 8.871, 14.014], [9.655, 5.849, 16.655], [2.975, -0.281, 16.116], [5.802, 4.982, 17.87], [7.084, 1.791, 16.616], [6.103, 0.377, 16.047], [9.304, 9.286, 18.005], [0.435, 4.81, 15.799], [2.297, 9.236, 17.402], [7.512, -0.073, 19.912], [7.649, 3.275, 15.909], [1.348, 0.106, 19.68], [2.311, 6.905, 14.227], [8.58, 4.133, 17.164], [3.637, 8.813, 13.029], [8.704, 4.483, 11.766], [1.901, 8.572, 13.461], [6.378, 4.309, 15.137]]}, "run_times": ["melt and quench of 2 cells with the learned potential PET-MAD, 64 runs (166 atoms): 2,433 to 7,485 s each on 4 vCPUs (AMD EPYC, Intel Xeon).", "r²SCAN relaxation, 128 runs (166 atoms): 93 to 1,123 s each on 16 vCPUs (AMD EPYC, Intel Xeon).", "HSE06 single point, 4 runs (166 atoms): 483 to 681 s each on 16 vCPUs (AMD EPYC)."]}